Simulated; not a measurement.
{"formula": "Ca2BiInO6", "space_group": "P2_1/c", "property": "refractive index and optical absorption", "method": {"name": "r²SCAN by independent particles, moved to HSE06's gap, without excitons, local fields, phonons or spin–orbit coupling", "program": "dft", "known_error": "In our tests on 54 crystals with direct gaps over 1.2 eV, it missed the refractive index measured below the gap by 3% on average, while Abbe numbers were about a quarter too high, and absorption near the edge was often only half the measured."}, "notes": ["If p, d or f levels of Bi form a band edge, spin–orbit coupling mixes them, which can brighten a weak or forbidden transition, though not one that parity forbids, and can shrink the spread between polarisations.", "The onsets share the error of HSE06's gap. In our tests on 31 oxides and halides of Zn, Cd, Ga, In, Ge, Sn or Sb, HSE06's gap was nearly always narrower than the measured one, by 0.55 eV on average.", "The remaining notes are on the crystal's structure and ground state.", "The gap of an oxide of Zn, Cd, In or tetravalent Sn in r²SCAN is often half the real one."], "values": {"refractive_index_at_long_wavelengths": 2.11, "electronic_permittivity": 4.45, "refractive_index_at_589_nm": 2.23, "refractive_index_at_589_nm_by_polarisation": {"at 26° from a": 2.22, "along b": 2.23, "at 61° from c": 2.23}, "birefringence_at_long_wavelengths": 0.011, "birefringence_at_589_nm": 0.012, "abbe_number": null, "onset_of_direct_absorption_at_1_per_μm_eV": 2.8, "onset_above_band_gap_eV": 0.23, "onset_of_direct_absorption_at_10_per_μm_eV": 3.2, "direct_absorption_at_589_nm_per_μm": 0, "efficiency_of_an_ideal_solar_cell_0.5_μm_thick_by_direct_absorption_percent": 6.6}, "structure": {"cell": {"a": 5.609, "b": 5.832, "c": 9.799, "beta": 124.58}, "sites": [["Ca", "4e", 0.2692, 0.0585, 0.752], ["Bi", "2a", 0, 0, 0], ["In", "2d", 0.5, 0, 0.5], ["O", "4e", 0.1275, 0.0522, 0.246], ["O", "4e", 0.2544, 0.7022, 0.0651], ["O", "4e", 0.3628, 0.1935, 0.0591]], "relaxed_in": "r²SCAN", "starting_structure": "a calculated one from the Alexandria database"}, "ground_state": {"method": "r²SCAN", "program": "dft", "energy_above_hull_meV_per_atom": 0, "magnetic_order": "none"}, "notes_on_the_results": {"notes": ["Every transition is moved up by 0.67 eV, which makes the least direct gap 2.58 eV, as in HSE06. That is also its band gap.", "The transition across r²SCAN's least direct gap, at Γ, is forbidden or nearly so: its Kane energy 2|p|²/m is under 0.01 eV. The first transition at that point whose mean Kane energy is 1 eV or more lies 0.21 eV higher.", "Some polarisation reaches 1 per μm at 2.77 eV, and at 2.98 eV all of them do, a spread of 0.20 eV. The first polarisation lies perpendicular to the ab plane and the last along a, 89° apart.", "Up to 10 eV, the mean ε₂, smoothed, has peaks of 4.2 at 4.3 eV, 5.1 at 7.5 eV and 5.0 at 9.0 eV.", "The mean index rises by 0.1290 from 656 to 486 nm, for an Abbe number of 9.5, which doesn't count, since the crystal absorbs at or near those wavelengths.", "Sunlight (AM1.5G) offers 5.3 mA/cm² above the band gap of 2.58 eV, of which a film 500 nm thick on a mirror, with no reflection at its front, absorbs 3.2. With only the radiative loss of a perfect absorber with that gap, a film's efficiency would be 6.6%."]}, "run_times": {"this_property": ["HSE06 single point with band energies (20 atoms, 36 k-points, bands at 6 k-points): 40 s on 16 vCPUs (AMD EPYC).", "r²SCAN single point with independent-particle optics, 2 runs (20 atoms, 72 k-points): 29 s (1 k-point for the optics, 49 empty bands) and 13 min (78 empty bands) on 4 vCPUs (AMD EPYC).", "Together these used 66 vCPU-minutes."]}}